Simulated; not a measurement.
{"formula": "Tl3VS4", "space_group": "I-43m", "property": "relaxed structure and ground state", "method": {"name": "LAK", "program": "VASP 6.6.1", "in_general": "The crystal is relaxed with density functional theory in VASP, a plane-wave PAW code, using LAK, a meta-GGA functional, with spin. DFT starts from a learned potential's guess (PET-MAD or PET-OMat) where that lies near the starting structure, and from the starting structure too where the guess goes far. A few collinear magnetic orders are tried wherever a moment survives, and the relaxation keeps the starting symmetry unless such an order lowers it. All this is at 0 K, for perfectly ordered crystals, without zero-point energy, spin–orbit coupling, a Hubbard U or long-range dispersion forces. VASP gives the energies, forces and stresses, and our own optimiser moves the atoms and the cell, with the stress corrected for the finite cutoff.", "caveats": ["Spin–orbit coupling, which is left out, may narrow this gap. In our tests on 202 insulators with thallium, pooled over methods from PBE and r²SCAN to hybrids and G₀W₀, it took 0.15 eV off the gap in the median, and up to 1.0."]}, "values": {"volume_Å3_per_atom": 29.56, "density_g_per_cm3": 5.56, "formation_energy_eV_per_atom": -0.811, "band_gap_eV": 2.32, "least_direct_gap_eV": 2.35, "magnetic_order": "none"}, "structure": {"cell": {"a": 7.791}, "sites": [["Tl", "6b", 0, 0.5, 0.5], ["V", "2a", 0, 0, 0], ["S", "8c", 0.1608, 0.1608, 0.1608]], "relaxed_in": "LAK", "starting_structure": "a measured one from the Crystallography Open Database", "before_relaxation": {"space_group": "I-43m", "cell": {"a": 7.504}, "sites": [["Tl", "6b", 0, 0.5, 0.5], ["V", "2a", 0, 0, 0], ["S", "8c", 0.167, 0.167, 0.167]]}}, "measured": ["Measured at an unlisted temperature: a = 7.504 Å (Comptes Rendus Hebdomadaires des Seances de l'Academie des Sciences, Serie C, Sciences Chimiques 287, 47, 1978; COD 1530958). The relaxed volume is 11.9% larger. In the measured cell, the relaxed fractional coordinates put every atom within 0.09 Å of its measured place."], "notes_on_the_results": {"notes": ["Relaxed Tl₃VS₄: space group I-43m, 8 atoms in the primitive cell, 29.56 Å³ per atom, 5.56 g/cm³", "Neighbours: Tl has 4 S at 3.18 Å [TlS₄, with angles of 68 and 134°]. V has 4 S at 2.17 Å [VS₄ tetrahedron]. S has 1 V at 2.17 Å and 3 Tl at 3.18 Å. The shortest Tl–Tl distance is 3.90 Å and Tl–V 3.90 Å.", "Formation energy: −0.811 eV per atom, from hcp Tl (space group P6_3/mmc), bcc V (space group Im-3m, antiferromagnetic in LAK, unlike the real metal) and orthorhombic S₈ (space group Fddd).", "Magnetism: no moments survive from a start with parallel spins.", "Band gap (LAK): 2.32 eV, indirect, from H to N. The least direct gap is 2.35 eV, at N. Spin–orbit coupling, which is left out, may narrow this gap. In our tests on 202 insulators with thallium, pooled over methods from PBE and r²SCAN to hybrids and G₀W₀, it took 0.15 eV off the gap in the median, and up to 1.0."]}, "run_times": {"this_calculation": ["VASP, LAK single point (8 atoms, 3×3×3 k-mesh, spin-polarised, light settings): 69 s on 4 vCPUs (Intel Xeon).", "The learned potential PET-OMat, finite-difference Hessian to precondition DFT's relaxation, 2 runs (8 atoms): 10 to 13 s each on 4 vCPUs (AMD EPYC).", "VASP, LAK relaxation, 2 runs (8 atoms): 2.8 min (3×3×3 k-mesh, 4 steps) and 4.3 min (5×5×5 k-mesh, 3 steps) on 4 vCPUs (Intel Xeon).", "VASP, LAK single point with band energies (8 atoms, 32 k-points, bands at 28 k-points): 4.1 min on 4 vCPUs (Intel Xeon).", "Together these used 51 vCPU-minutes."]}}